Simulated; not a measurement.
{"formula": "Pd5CuAu6", "space_group": "Immm", "property": "optical response and colour of a metal", "method": {"name": "r²SCAN", "program": "dft", "known_error": "In our tests on 21 metals, its reflectance near 633 nm missed the measured one by 4 percentage points in the median, but by 19 to 28 in copper, TiN and AuAl₂, and in an earlier test by 38 in VN."}, "notes": ["The spectrum is that of independent particles, without local fields or spin–orbit coupling. The free electrons' damping isn't calculated, but taken as 0.1 eV. The transitions between bands are smeared by 0.1 eV, and their lifetimes, which would smooth peaks and dips, are left out.", "A reflectance is a flat surface's at normal incidence, and the colour is that of its mirror reflection in daylight. They and ε are means over polarisations. The film is free-standing and has that mean ε, and the sunlight is AM1.5G. The sphere is far smaller than the wavelength, and a value for a range is a mean over photon energy.", "r²SCAN puts the filled d bands of Au too high, so any transitions from them begin too low, in a true metal by some tenths of an eV.", "The lowest plasmon is taken as the first energy at which ε₁ rises through zero with an ε₂ under 2, or under 5 if that zero is sharp. The strongest peak of energy loss can lie far higher. Over 8 eV ε₁ often grazes zero, so the plasmon can be many eV wide, and another zero could have counted. Its energy hasn't been tested against measurement."], "values": {"unscreened_plasma_energy_of_free_electrons_eV": 5.79, "least_unscreened_plasma_energy_over_polarisations_eV": 5.48, "polarisation_of_plasmon_and_onset": "along a", "lowest_plasmon_eV": 22.76, "interband_onset_eV": null, "reflectance_percent": {"450 nm": 52, "550 nm": 56, "633 nm": 61, "650 nm": 61}, "permittivity_at_633_nm": {"ε1": -7.1, "ε2": 16}, "interband_ε2": {"0.5 eV": 37, "0.75 eV": 28, "1 eV": 26, "1.25 eV": 24, "1.5 eV": 21, "2 eV": 15, "3 eV": 11, "5 eV": 5.0}, "plasmonic_quality_−ε1/ε2_at_633_nm": 0.44, "colour_CIELAB": {"L*": 80, "a*": 2, "b*": 4, "C*": 5}, "sunlight_absorbed_by_an_opaque_piece_percent": 35, "daylight_through_a_10_nm_film_percent": 30, "width_of_hyperbolic_range_eV": 0.0, "absorption_of_a_small_sphere_in_water_um2_per_um3": {"400 to 700 nm": 20, "700 to 1350 nm": 5.3}, "mean_interband_ε2_from_800_to_2500_nm": 26}, "structure": {"cell": {"a": 4.05, "b": 7.763, "c": 12.154}, "sites": [["Pd", "2a", 0, 0, 0], ["Pd", "4i", 0, 0, 0.3353], ["Pd", "4j", 0.5, 0, 0.1664], ["Cu", "2d", 0.5, 0, 0.5], ["Au", "4h", 0, 0.2449, 0.5], ["Au", "8l", 0, 0.2526, 0.1653]], "relaxed_in": "r²SCAN", "starting_structure": "a calculated one from the Alexandria database"}, "ground_state": {"method": "r²SCAN", "program": "dft", "energy_above_hull_meV_per_atom": 17, "magnetic_order": "none"}, "notes_on_the_results": {"notes": ["The free electrons' plasma energy is 5.79 eV (6.1 along a, 5.5 along b and 5.7 along c). The plasmon is given for light polarised along a, where the crystal conducts best. That polarisation's ε₁ first rises through zero at 6.77 eV, but with an ε₂ of 3.8 that is too damped to count as a plasmon. With such a loss a zero counts only if its width is under a fifth of its energy, and this one's width is more than that energy. The lowest zero that is sharp, or has little loss, is the plasmon at 22.76 eV.", "For light polarised along a, the ε₂ of the transitions between bands is already over 1 at 0.3 eV, the lowest energy that is looked at, so no onset is given. A clear window, in which it stays under 1 just above the plasmon, is looked for only where the plasmon lies under 5 eV.", "At 633 nm, depending on the polarisation, it reflects 60% along a, 62% along b and 60% along c, a contrast of 2 points.", "The absorption of a small sphere of it in water has no strong, clear peak between 0.5 and 5 eV, but rises to 86 μm² per μm³ by 5 eV. The sphere's plasmon needs ε₁ near −3.5 and a small ε₂.", "From 5.53 eV to 6.82 eV, ε₁ is negative for one polarisation and positive for another. But to count as hyperbolic it has to be larger in size than ε₂ in both, and no such range is 0.05 eV wide. Within that stretch it comes nearest at 6.32 eV, where ε is −0.27 + 4.3i along a, 0.30 + 4.1i along b and −0.34 + 4.3i along c."]}, "run_times": {"this_property": ["r²SCAN single point with independent-particle optics (12 atoms, 324 k-points, 162-point k-mesh for the optics, 197 bands, k·p interpolation between the k-points): 4.4 min on 4 vCPUs (Intel Xeon)."]}}